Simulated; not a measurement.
{"formula": "CeVSbO6", "space_group": "P-31c", "property": "refractive index and optical absorption", "method": {"name": "r²SCAN+U by independent particles, moved to HSE06's gap, without excitons, local fields, phonons or spin–orbit coupling", "program": "dft", "known_error": "We have no test on magnets, and in our tests on 54 other crystals with direct gaps over 1.2 eV, it missed the refractive index measured below the gap by 3% on average."}, "notes": ["Spin–orbit coupling, which is left out, narrows the band gap by an estimated 0.05 eV, and may move the onsets by as much.", "HSE06 can hold up moments and open a false gap in a compound that is really a metal, as many with one d electron or a mixed valence are.", "The onsets share the error of HSE06's gap. In our tests on seven magnetic oxides of Ti or V, HSE06's gap was 0.9 to 2.2 eV wider than the measured one.", "Coordinates of k are in the reciprocal axes of the conventional cell.", "The remaining notes are on the crystal's structure and ground state.", "r²SCAN leaves the 4f electron of trivalent Ce at the Fermi level, which can make an insulator a metal. A partly filled 4f shell has several states in r²SCAN, and a calculation can end in one that is up to 0.1 eV per atom above the lowest.", "In our tests on oxides, the gap in r²SCAN with a U missed measured ones by 0.5 eV on average, and was about as often too wide as too narrow.", "r²SCAN+U can choose the wrong magnetic order, or give one to a crystal that really has none."], "caution": "Some of these results are doubtful; see the notes after them.", "structure": {"cell": {"a": 5.198, "c": 9.797}, "sites": [["Ce", "2b", 0, 0, 0], ["V", "2c", "1/3", "2/3", 0.25], ["Sb", "2d", "2/3", "1/3", 0.25], ["O", "12i", 0.0017, 0.3578, 0.6397]], "relaxed_in": "r²SCAN+U (U = 1 eV on V)", "starting_structure": "a calculated one from the Alexandria database"}, "values": {"refractive_index_at_long_wavelengths": 2.5, "electronic_permittivity": 6.24, "refractive_index_at_589_nm": 2.32, "refractive_index_at_589_nm_by_polarisation": {"across c": 2.3, "along c": 2.35}, "birefringence_at_long_wavelengths": 0.093, "birefringence_at_589_nm": 0.053, "abbe_number": null, "onset_of_direct_absorption_at_1_per_μm_eV": 1.45, "onset_above_band_gap_eV": 0.11, "onset_of_direct_absorption_at_10_per_μm_eV": 1.74, "direct_absorption_at_589_nm_per_μm": 51, "efficiency_of_an_ideal_solar_cell_0.5_μm_thick_by_direct_absorption_percent": 27.9}, "ground_state": {"method": "r²SCAN+U", "program": "dft", "energy_above_hull_meV_per_atom": 64, "magnetic_order": "ferromagnetic"}, "notes_on_the_results": {"notes": ["Every transition is moved up by 1.22 eV, which makes the least direct gap 1.45 eV, as in HSE06. The band gap in HSE06 is 1.34 eV, and without phonons nothing is absorbed between the two.", "The transition across r²SCAN+U's least direct gap, at a point near k = (0.33, 0.33, 0.07), is forbidden or nearly so: its Kane energy 2|p|²/m is under 0.01 eV. No transition at that point up to 3.0 eV higher has a mean Kane energy of 1 eV.", "The polarisations' onsets lie close together: their spread, from where one reaches 1 per μm to where all do, is 0.02 eV.", "Up to 8 eV, the mean ε₂, smoothed by 0.1 eV, has peaks of 10 at 2.0 eV and 3.7 at 5.2 eV.", "Light of 589 nm lies above the direct gap, so the index there is the real part of a complex one, which we haven't tested and which can change fast with the wavelength. The mean index doesn't rise from 656 nm to 486, where it is 3.27 and 0.60, so it has no Abbe number.", "Sunlight (AM1.5G) offers 34.9 mA/cm² above the band gap of 1.34 eV, of which a film 500 nm thick on a mirror, with no reflection at its front, absorbs 29.1 by direct transitions. With only the radiative loss of a perfect absorber with that gap, a film's efficiency would be 27.9%. That is as uncertain as the absorption near the edge.", "The shift exceeds the gap that it corrects, so the strength of the absorption near the edge is uncertain. Where that absorption is strong, the index is uncertain too, even at long wavelengths. In a magnet one shift for all transitions is crude, and those within an ion's own shell, which colour many such crystals, are missing. If p, d or f levels of Sb form a band edge, spin–orbit coupling mixes them, which can brighten a weak or forbidden transition, though not one that parity forbids. r²SCAN+U misplaces the f levels of Ce, so the transitions from or to them are unreliable."]}, "run_times": {"this_property": ["HSE06 single point with band energies (18 atoms, 48 k-points, bands at 3 k-points, spin-polarised): 3.3 min on 16 vCPUs (Intel Xeon).", "r²SCAN+U single point with independent-particle optics, 2 runs (18 atoms, 192 k-points, spin-polarised): 66 s (1 k-point for the optics, 55 empty bands) and 9.4 min (86 empty bands, k·p interpolation between the k-points) on 16 vCPUs (Intel Xeon).", "Together these used 3.7 vCPU-hours."]}}